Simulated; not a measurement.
{"formula": "EuHfF7", "space_group": "P2_1", "property": "magnetic ordering temperature, exchange couplings and magnons", "method": {"name": "r²SCAN+U (U = 5.4 eV on Eu) linear response, with a classical Monte Carlo", "program": "The DFT code and UppASD 6.0.2", "known_error": "Our tests had too few crystals with such spins to give its error."}, "notes": ["These values belong to the calculated collinear order, which may well not be the real one, and another order would have others.", "The spins are turned slightly, with all the electrons free to relax, and the energy is mapped on E = −Σ J e·e over pairs of unit vectors, so a positive J favours parallel spins.", "The response is on a k-mesh of 80 points, with 192 empty bands and a smearing of 0.05 eV.", "The Curie–Weiss temperature is much rougher than an ordering temperature, and can have the wrong sign where couplings compete.", "With the same couplings, quantum spins S would have mean-field and Curie–Weiss temperatures (S + 1)/S times as large as these classical ones.", "The model leaves out the spins' dipolar energy, which matters where they order at a few kelvin.", "With a U the couplings and magnons may still be too strong. Classical spins order too low, which can hide that in the temperature.", "The values leave out spin–orbit coupling.", "The remaining notes are on the crystal's structure and ground state.", "r²SCAN puts Eu's filled 4f levels too high, which narrows the gap of a compound of divalent Eu or closes it, and its volume can be 5% too small. It also binds trivalent Eu too weakly, by about 0.6 eV for each Eu atom beyond its usual error, in our test against measurement.", "Beside the open 4f shell of trivalent Ce, Eu or Yb, the gap in r²SCAN usually opens at the 4f levels, and was 4 to 8 times too narrow in our tests on five oxides.", "With spin–orbit coupling a gap in r²SCAN is usually too narrow, so it needn't be nearer the real one than the gap without.", "r²SCAN can choose the wrong magnetic order, or give one to a crystal that really has none."], "caution": "Some of these results are doubtful; see the notes after them.", "structure": {"cell": {"a": 6.154, "b": 5.775, "c": 8.298, "beta": 102.7}, "sites": [["Eu", "2a", 0.154, 0, 0.1878], ["Hf", "2a", 0.3142, 0.9901, 0.7254], ["F", "2a", 0.0494, 0.3125, 0.0269], ["F", "2a", 0.0703, 0.2234, 0.7132], ["F", "2a", 0.1025, 0.7216, 0.7068], ["F", "2a", 0.2649, 0.0002, 0.4795], ["F", "2a", 0.3596, 0.9855, 0.9713], ["F", "2a", 0.4483, 0.2512, 0.2661], ["F", "2a", 0.4409, 0.7258, 0.2565]], "relaxed_in": "r²SCAN", "starting_structure": "a calculated one from the Materials Project"}, "values": {"curie_temperature_K": null}, "ground_state": {"method": "r²SCAN", "program": "dft", "energy_above_hull_meV_per_atom": 18, "magnetic_order": "ferromagnetic", "kind_of_order_is_decided_in_this_method": false}, "notes_on_the_results": {"notes": ["None of the figures below is given as a value, since its Eu has the moment of the trivalent ion, whose real orbital moment cancels its spin, so that the real crystal may lack the model's spins on Eu.", "In this calculation it is an insulator. Its spins are Eu 6.00 μB, with what they induce around them.", "The chief couplings in meV, each with the first atom's number of such neighbours: Eu–Eu −0.21 (2 at 4.36 Å).", "All of one atom's couplings add up to: Eu −0.41 meV. The model fades them out between 7 and 14 Å, and each sum is of the faded ones, though the chief couplings are given whole.", "Cooled in UppASD, the model ends in another collinear order, 0.42 meV per spin below this order. In that state the Eu–Eu pairs at 4.36 Å that are parallel in this order have a mean cosine of −1.00, and the Eu–Eu pairs at 8.44 Å that are parallel in this order have a mean cosine of −1.00.", "In a classical Monte Carlo (UppASD) the cooled state orders at 0.23 K, against 1.6 K in mean field. That state isn't the collinear order that was calculated. Couplings from small turns may not hold so far from the calculated order, so they suggest only that turning some spins would lower it. Its couplings of over a twentieth of the strongest join the spins only into chains. The Monte Carlo's figure then rests on what little holds the order together, and on the shape of the sample that was simulated, so it isn't given as a value. Whether and where the real crystal orders would also depend on quantum fluctuations and on the anisotropy, which is left out. The Curie–Weiss temperature is −1.6 K for these classical spins.", "In our tests this response put near neighbours' couplings up to about 4 meV too far in favour of the order that it started from. With couplings as weak as these, that can decide whether the order is stable, and raise its temperature and its magnons' energies and speeds.", "The remaining notes are on the crystal's structure and ground state.", "Its Eu has a moment of about 6 μB, which marks it as trivalent, or nearly so. The real trivalent ion has no moment in its ground state, since its orbital moment, which is left out here, cancels its spin. r²SCAN also puts its one empty majority-spin 4f level at or just above the Fermi level, which closes any real gap or makes it far too narrow.", "The magnetic order is undecided, since the lowest states are too close to rank with confidence."]}, "run_times": {"this_property": ["r²SCAN+U single point (18 atoms, 60 k-points, spin-polarised, light settings): 12 s on 16 vCPUs (AMD EPYC).", "r²SCAN+U single point with exchange couplings (18 atoms, 80 k-points, spin-polarised): 5.5 min on 16 vCPUs (AMD EPYC).", "UppASD, classical Heisenberg Monte Carlo temperature scan with the model's ground state (2 spins and 78 couplings per cell, supercells of some thousands of spins): 26 s on 16 vCPUs (AMD EPYC).", "Together these used 99 vCPU-minutes."]}}